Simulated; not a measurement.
{"formula": "TiIrZnGa", "space_group": "F-43m", "property": "Mössbauer parameters", "of": {"nucleus": "193Ir"}, "method": {"name": "r²SCAN", "program": "dft", "known_error": "In our tests its isomer shifts missed 7 measured ones by 0.12 mm/s on average, of a range of 2.5, but none was in an alloy."}, "notes": ["The parameters are for atoms at rest. They are calculated with harder PAW data than usual. Velocities are for the γ ray of 73 keV.", "The isomer shift is against Ir metal, from the density at the nucleus by a straight line that is fitted to the measured shifts of 7 sites. So few sites make the known error itself unsure, and five of them are complex ions, which we calculated in salts of our own choice.", "The values leave out spin–orbit coupling.", "The remaining notes are on the crystal's structure and ground state.", "In an intermetallic compound, boride, carbide or silicide of a transition metal, the gap in r²SCAN can be too wide as well as too narrow."], "values": {"sites": {"Ir": {"isomer_shift_mm_per_s": 0.8, "quadrupole_splitting_mm_per_s": 0}}}, "structure": {"cell": {"a": 6.123}, "sites": [["Ti", "4a", 0, 0, 0], ["Ir", "4c", 0.25, 0.25, 0.25], ["Zn", "4d", 0.75, 0.75, 0.75], ["Ga", "4b", 0.5, 0.5, 0.5]], "relaxed_in": "r²SCAN", "starting_structure": "a calculated one from the Alexandria database"}, "ground_state": {"method": "r²SCAN", "program": "dft", "energy_above_hull_meV_per_atom": 88, "magnetic_order": "none"}, "notes_on_the_results": {"notes": ["By Löwdin's projections, Ir's d orbitals hold 8.12 electrons. These counts move charge from anions to cations, so they compare only between sites with like neighbours, and to about 0.03 electron."]}, "run_times": {"this_property": ["r²SCAN single point with electric field gradients (4 atoms, 9×9×9 k-mesh, 800 eV cutoff): 14 s on 4 vCPUs (AMD EPYC).", "r²SCAN single point (4 atoms, 9×9×9 k-mesh): 7 s on 4 vCPUs (AMD EPYC).", "Together these used 84 vCPU-seconds."]}}